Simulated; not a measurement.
{"subject": "Diffusion of one O adatom on monolayer 1T-PtSe₂", "series": ["Adatoms on monolayer 1T-PtSe₂, in which the adatom changes", "O adatoms on free-standing monolayers, in which the monolayer changes"], "substrate": "The cell has Pt₁₆Se₃₂ and one adatom, in 14.74 × 14.74 Å at 60°, and is 18.2 Å high. The sheet is free-standing, with no atom held, and its unstrained r²SCAN+rVV10 lattice constant is 3.684 Å. The clean slab was relaxed in each semilocal method, also from one random shake, which found nothing lower by over 0.02 eV.", "method": {"r²SCAN+rVV10": "Plane-wave PAW in the DFT code, with a cutoff of 570 eV (the middle of a smooth one), 2 × 2 k-points centred on Γ, Gaussian smearing of 0.01 eV extrapolated to zero, and a dipole correction. Spin is collinear, with a free moment. Each site and saddle is converged to 0.03 eV/Å on DFT's own forces, and each saddle's DFT curvature along its path is negative or nearly zero, unless a doubt says otherwise. Forces had an SCF tolerance of 1e-6 eV an atom, which is looser than the default. Each energy had the default, and the program's search for lower electronic states.", "rev-vdW-DF2": "Converged in the same way at its own lattice constant (+0.9%), with a cutoff of 510 eV. Its points began at r²SCAN+rVV10's, and it had no search of its own for other sites or paths.", "PBEsol": "Converged in the same way at its own lattice constant (+0.4%), with a cutoff of 510 eV. Its points began at r²SCAN+rVV10's, and it had no search of its own for other sites or paths.", "HSE06+D3(BJ)": "Single points on r²SCAN+rVV10's structures, at 510 eV, with the search for lower electronic states. D3 has its published weights, under which its coefficients can jump along a path, so the barriers are HSE06's without it. Only each route's highest saddle was repeated.", "search": "The learned potential PET-MAD-S v1.6.0, corrected to this case's 15 r²SCAN+rVV10 points, proposed the structures. From 8 unlike places it found 1 site and traced 1 path between sites. Exchange with the surface's atoms isn't covered. Every energy here is DFT's, but which sites a saddle joins, and the stability of each point in other directions, rest on that corrected potential.", "left_out": "The energies have no zero-point or thermal part, and no spin–orbit coupling. The cell is neutral, and the surface has no defects but those named."}, "known_errors": ["Against 87 measured barriers on flat faces, mostly of metals, r²SCAN+rVV10's median error is 26% (0.08 eV), more often too high than too low, which misses our mark of 20%. Between cases that share an adatom or a substrate and differ by over 0.1 eV, it has the right order in 169 of 186 pairs, with a mean error of 47% of the mean difference. The measurements have errors too, and those of different laboratories sometimes differ severalfold. Only 9 of them aren't on metals (Ge(001), Si(001), TiO2(110), graphene), and there the median error is 31% (0.09 eV), or 26% in PBEsol.", "Against 26 measured adsorption energies of metal atoms, nearly all on metals, r²SCAN+rVV10's median error is 26% (0.53 eV; always guessing the measured median gives 15%), and it binds too strongly in 21. That misses our mark of 10%.", "A harder search from other starts, begun on another potential, was made for 10 random cases of this sort. It changed 1 of 8 barriers by over 0.03 eV (+0.03 eV), and 1 more had a value in only one of the searches. Rearranged structures are only met by chance, and it met one over 0.1 eV below the usual search's lowest in none of those cases. In one its lowest site was 0.4 eV (15%) higher.", "In 5 random cases on sheets, a wider cell changed barriers by a mean of 0.01 eV (2% of their mean size) and at most 0.02 eV, and adsorption energies by a mean of 0.03 eV (1% of their mean size) and at most 0.08 eV. In 1 case the larger cell gave no barrier."], "meanings": "An adsorption energy is from the clean slab and the free atom, and is negative where the atom binds. A barrier for hopping is the highest saddle on the lowest route that was found from the adatom's lowest site to a copy of it, less that site's energy. A structure counts as rearranged, and not as a site, if an atom of the slab has left its place, or if the adatom lies over 2 Å below where it would touch the slab from above (by covalent radii).", "energies_eV": {"barrier for hopping, in the easiest direction": {"r²SCAN+rVV10": 1.283, "rev-vdW-DF2": 1.112, "PBEsol": 1.17, "HSE06": 1.364}, "adsorption energy": {"r²SCAN+rVV10": -2.863, "rev-vdW-DF2": -3.218, "PBEsol": -3.566, "HSE06+D3(BJ)": -2.631}}, "agreement_between_methods": ["The barrier for hopping spans 0.252 eV among these 4 methods, or 20% of their mean size.", "The adsorption energy spans 0.935 eV among these 4 methods, or 30% of their mean size.", "They agree on the sign of each energy that more than one of them gives."], "rates_per_second": {"about": "At 25, 100, 250 and 400 °C, for crossing one copy of that saddle from the site that its barrier counts from, by transition-state theory with no tunnelling or recrossing. The prefactors haven't been checked against measurements, and an error of 0.1 eV in a barrier changes a rate 49-fold at 25 °C and 5.6-fold at 400 °C.", "hopping, in the easiest direction": {"prefactor": "6.2e12, 7.8e12, 1.1e13, 1.4e13 (assumed to be kT/h, so these rates may be tenfold off or more)", "r²SCAN+rVV10": "1.3e-9, 3.7e-5, 4.8e0, 3.5e3", "rev-vdW-DF2": "9.9e-7, 7.4e-3, 2.1e2, 6.6e4", "PBEsol": "1.0e-7, 1.2e-3, 5.8e1, 2.4e4", "HSE06": "5.5e-11, 2.9e-6, 7.9e-1, 8.6e2", "fastest_over_slowest": "1.8e4, 2.5e3, 2.7e2, 77"}}, "routes_in_r²SCAN+rVV10": {"barrier for hopping, in the easiest direction": "Routes of this height span the whole plane. On the corrected potential one of them has 1 move, of 3.7 Å, and advances by (-1.8, -3.2) Å. At its highest saddle it is mostly the surface's atoms that move."}, "sites_and_saddles_in_r²SCAN+rVV10": {"lowest site": {"place": "the site above Se", "nearest_neighbours_A": "1 Se at 1.64", "height_over_the_clean_slab's_outermost_atom_A": 1.51, "most_displaced_atom_of_the_slab": "Se, by 0.13 Å", "adatom's_Bader_charge_e": -0.94, "adatom's_Hirshfeld_moment_muB": 0.0, "highest_filled_and_lowest_empty_level_at_the_sampled_k_points_from_the_vacuum_eV": {"r²SCAN+rVV10": [-6.12, -4.89], "HSE06+D3(BJ)": [-6.32, -4.7]}, "atoms_around_the_adatom_A": "O 0.00 0.00 0.00; Se 0.00 0.00 -1.64; Pt 0.00 2.15 -2.83; Pt -1.86 -1.08 -2.84; Pt 1.87 -1.08 -2.84; Se -3.69 -0.01 -1.51; Se -1.84 3.20 -1.51; Se -1.85 -3.20 -1.51; Se 1.84 3.20 -1.51; Se 1.86 -3.20 -1.51; Se 3.70 -0.01 -1.51"}, "saddle of the hop": {"energy_over_the_lowest_site_eV": 1.283, "place": "0.5 Å from the site above a chalcogen of the lower plane", "nearest_neighbours_A": "1 Se at 1.86, 1 Se at 1.95", "height_over_the_clean_slab's_outermost_atom_A": 1.16, "most_displaced_atom_of_the_slab": "Se, by 0.38 Å", "adatom's_Bader_charge_e": -0.89, "adatom's_Hirshfeld_moment_muB": 0.03, "highest_filled_and_lowest_empty_level_at_the_sampled_k_points_from_the_vacuum_eV": {"r²SCAN+rVV10": [-5.65, -5.32], "HSE06+D3(BJ)": [-5.87, -5.12]}, "adatom's_rough_share_of_the_motion_along_the_path": 0.19, "atoms_around_the_adatom_A": "O 0.00 0.00 0.00; Se 0.40 1.54 -0.96; Se -1.20 -1.17 -1.01; Se 2.37 -1.38 -1.13; Pt -1.40 0.80 -2.52; Pt 2.29 0.76 -2.41; Pt 0.47 -2.38 -2.42; Se 0.48 -0.29 -3.79; Se -3.24 1.86 -1.19"}}, "clean_surface": {"band_edges_on_a_Γ_centred_3x3_mesh_from_the_vacuum_eV": {"r²SCAN+rVV10": [-5.95, -4.36], "HSE06+D3(BJ)": [-6.08, -4.12]}, "the_same_at_the_k_points_of_the_adatom's_runs,_which_can_miss_the_edges": {"r²SCAN+rVV10": [-5.95, -4.35], "HSE06+D3(BJ)": [-6.08, -4.12]}}, "free_atom": {"moment_muB": {"r²SCAN+rVV10": 2.0, "rev-vdW-DF2": 2.0, "PBEsol": 2.0, "HSE06+D3(BJ)": 2.0}}, "run_times": ["r²SCAN+rVV10 scan of a sheet's lattice constant in the DFT code (3 atoms): 21 s on 8 vCPUs (AMD EPYC).", "r²SCAN+rVV10 relaxation of a clean slab (48 atoms): 189 s on 16 vCPUs (AMD EPYC).", "search for sites and paths on the learned potential PET-MAD-S v1.6.0 (49 atoms): 46 s on 8 vCPUs (Intel Xeon).", "r²SCAN+rVV10 single points that steer the search in the DFT code, 4 runs (49 atoms): 15 to 25 s each on one H100.", "search for sites and paths on the learned potential PET-MAD-S v1.6.0, corrected to the DFT points so far, 2 runs (49 atoms): 110 to 231 s each on 8 vCPUs (AMD EPYC, Intel Xeon).", "r²SCAN+rVV10 points that settle a minimum, and its search for lower states, in the DFT code (49 atoms): 30 s on one H100.", "r²SCAN+rVV10 points that settle a saddle, and its search for lower states, in the DFT code (49 atoms): 114 s on one H100.", "r²SCAN+rVV10 single point of a clean slab, with the search for lower states, in the DFT code (48 atoms): 529 s on 16 vCPUs (Intel Xeon).", "r²SCAN+rVV10 states of a free atom in the DFT code (1 atoms): 51 s on 8 vCPUs (AMD EPYC).", "r²SCAN+rVV10 single point of a clean slab, for its band edges, in the DFT code (48 atoms): 19 s on 32 vCPUs (Intel Xeon).", "rev-vdW-DF2 scan of a sheet's lattice constant in the DFT code (3 atoms): 20 s on 8 vCPUs (AMD EPYC).", "rev-vdW-DF2 relaxation of a clean slab, 2 runs (48 atoms): 35 to 145 s each on 16 vCPUs (Intel Xeon, Intel Xeon Platinum 8488C).", "rev-vdW-DF2 single point of a clean slab, with the search for lower states, in the DFT code (48 atoms): 311 s on 16 vCPUs (Intel Xeon).", "rev-vdW-DF2 states of a free atom in the DFT code (1 atoms): 38 s on 8 vCPUs (AMD EPYC).", "rev-vdW-DF2 points that settle a minimum, and its search for lower states, in the DFT code (49 atoms): 28 s on one H100.", "rev-vdW-DF2 points that settle a saddle, and its search for lower states, in the DFT code (49 atoms): 53 s on one H100.", "PBEsol scan of a sheet's lattice constant in the DFT code (3 atoms): 13 s on 8 vCPUs (AMD EPYC).", "PBEsol relaxation of a clean slab, 2 runs (48 atoms): 21 to 378 s each on 16 vCPUs (AMD EPYC, Intel Xeon).", "PBEsol single point of a clean slab, with the search for lower states, in the DFT code (48 atoms): 94 s on 16 vCPUs (Intel Xeon).", "PBEsol states of a free atom in the DFT code (1 atoms): 16 s on 8 vCPUs (AMD EPYC).", "PBEsol points that settle a minimum, and its search for lower states, in the DFT code (49 atoms): 24 s on one H100.", "PBEsol points that settle a saddle, and its search for lower states, in the DFT code (49 atoms): 42 s on one H100.", "HSE06+D3(BJ) single point of a clean slab, with the search for lower states, in the DFT code (48 atoms): 49 s on one H100.", "HSE06+D3(BJ) states of a free atom in the DFT code (1 atoms): 41 s on 8 vCPUs (AMD EPYC).", "HSE06+D3(BJ) single point of a clean slab, for its band edges, in the DFT code (48 atoms): 9 s on one H100.", "HSE06+D3(BJ) single points, with the search for lower states, in the DFT code (49 atoms): 92 s on one H100."]}